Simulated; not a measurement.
{"property": "XPS core-level shifts at a defect", "host": "α-quartz SiO₂", "formula": "SiO2", "space_group": "P3_221", "defect": "Ge on a site of Si next to P on a site of Si", "symbol": "Ge_Si–P_Si(+1)", "charge": 1, "series": ["Core-level shifts of Ge in α-quartz SiO₂", "Core-level shifts of P in α-quartz SiO₂", "Core-level shifts of the host's atoms around a guest on a site of Si next to P on a site of Si in α-quartz SiO₂"], "method": "Every value is calculated by DFT, and not measured, in the plane-wave PAW program VASP 6.6.1. The cell has 144 sites, on a lattice from r²SCAN in our DFT code, with one mean-value k-point, a cutoff of 410 eV, a finer grid for the density than usual and the PAW files Ge_d_GW, O, P_GW and Si_GW. The start is the lowest state of this charge in an earlier search of many sites, shapes and spins, in r²SCAN and HSE06. Its relaxation is in the meta-GGA r²SCAN, as a closed shell. That state's bonds, charges and core levels are used to choose at most three atoms, within 5.5 Å of the defect. On that structure, r²SCAN, the screened hybrid HSE06 and the GGA PBEsol give each one's binding energy as the difference of two total energies (ΔSCF), without and with a whole core hole. Its electron leaves the cell, the valence electrons relax, and the atoms and the other core electrons are held. The hole has no spin, and there is no spin–orbit coupling. Such an energy holds a constant of the PAW file, so only its shift is given, from a reference in the same supercell. Our own code aligns each cell with the perfect one by its far atoms' core levels, and takes out the potential of a charged defect's images, as Kumagai and Oba's point charges (Phys. Rev. B 89, 195205) in the crystal's calculated static permittivity. Bader charges are from critic2, with the smooth valence density summed in the whole density's basins, so they can differ from all-electron ones. The warm-ups start from neutral atoms' density, which in a charged cell draws a harmless warning from VASP's mixer (BRMIX).", "definitions": "A positive shift is to a higher binding energy. It's that between two peaks of one sample, with one Fermi level, in the limit of few defects. A defect that moves the Fermi level also moves all the peaks together, which isn't counted. A charged defect's own potential is counted, with no screening by free carriers or by a nearby defect of the other sign. The initial-state part is from the Kohn–Sham core level in the ground state, and the screening part is the rest, which is negative where the electrons screen the hole better than at the reference. The final state is the one that an SCF with a closed shell reached, and there are no satellites, widths or intensities. Few atoms lie beside a dilute defect, so a shift doesn't show that its peak could be seen. A small v is a vacancy.", "lab_check": "This method missed its lab check, whose mark was a mean miss of 25%. On 36 shifts of a host's atom with one or two known bonds changed, r²SCAN's mean miss was 0.63 eV, or 56% of the measured shifts' mean size (59% in HSE06 and 52% in PBEsol). Of the 34 that were measured at 0.3 eV or more, it gave 33 the right sign and 1 almost no shift, but it gave the smaller shift of Si–H in silicon the wrong sign. All are lines of O, C, Si, Ge or As, so no metal's line was checked, and none was measured at a lone defect in a bulk crystal. They are of the same bond at a surface, at an interface or in a film, where its strain, screening and charge differ. Our shift was too large in 13 of the 14 where our defect was charged (mostly O–H), and too small in 15 of the 22 where it was neutral. On 6 shifts between two forms of a guest, mostly in heavily doped or implanted samples, r²SCAN's mean miss was 2.55 eV (89%), with every sign right. Most of that miss is from two shifts in SiO₂ between forms of opposite charge, which it made about 2.5 times too large.", "known_error": "In our tests in r²SCAN, a cell about twice as large moved 35 shifts at 16 charged defects by a mean 0.02 eV (1.5% of their mean size) and at most 0.08, and 12 shifts at 6 neutral ones by a mean 0.04 eV (6%) and at most 0.15, at a deep defect in silicon. A cutoff of 600 eV with harder PAW files for the light elements moved 20 shifts by a mean 0.01 eV (0.7%). Like atoms' core levels in the perfect cells differ by up to 0.04 eV, and mostly by under 0.01, so a shift of under 0.1 eV means little. Searching 61 defects again, with three times the random moves, found a lower state at 7 of their 183 stable charges (4%).", "notes": ["In our tests on a few gas molecules, the frozen core of this PAW file for P made P 2p shifts about 8% larger than all-electron ΔSCF's in PySCF."], "lines": [{"line": "Ge 2p", "atom": "Ge1", "which": "the defect's own Ge", "neighbours_in_r²SCAN": "4 O at 1.72 to 1.80 Å", "Bader_charge_in_r²SCAN_e": 2.59, "against": "the line of Ge_Si(0) in the same crystal", "shift_eV": {"r²SCAN": 1.28, "HSE06": 1.3, "PBEsol": 1.25}, "agreement_between_methods": "The three methods agree on the sign. They span 0.05 eV, or 4% of their mean size.", "parts_in_r²SCAN_eV": {"initial_state": 1.3, "screening": -0.02}, "alignment_and_images_included_in_r²SCAN_eV": 0.71, "reference_sites_in_r²SCAN": [{"neighbours": "4 O at 1.73 to 1.74 Å", "Bader_charge_e": 2.58}]}, {"line": "P 2p", "atom": "P2", "which": "the defect's own P", "neighbours_in_r²SCAN": "4 O at 1.53 to 1.54 Å", "Bader_charge_in_r²SCAN_e": 3.85, "against": "the line of P_Si(+1) in the same crystal", "shift_eV": {"r²SCAN": -0.16, "HSE06": -0.15, "PBEsol": -0.15}, "agreement_between_methods": "The three methods agree on the sign. They span 0.01 eV, or 7% of their mean size.", "parts_in_r²SCAN_eV": {"initial_state": -0.11, "screening": -0.05}, "alignment_and_images_included_in_r²SCAN_eV": -0.03, "reference_sites_in_r²SCAN": [{"neighbours": "4 O at 1.53 Å", "Bader_charge_e": 3.86}]}, {"line": "O 1s", "atom": "O5", "which": "the O whose bonds the defect changes most, or one of several such, which is on or near a site of its own, 1.5 Å from the nearest part of the defect", "neighbours_in_r²SCAN": "1 P at 1.53 Å and 1 Ge at 1.80 Å", "Bader_charge_in_r²SCAN_e": -1.46, "against": "the line of O in the perfect crystal", "shift_eV": {"r²SCAN": 2.15, "HSE06": 2.2, "PBEsol": 2.08}, "agreement_between_methods": "The three methods agree on the sign. They span 0.12 eV, or 6% of their mean size.", "parts_in_r²SCAN_eV": {"initial_state": 2.45, "screening": -0.3}, "alignment_and_images_included_in_r²SCAN_eV": 0.7, "reference_sites_in_r²SCAN": [{"neighbours": "2 Si at 1.61 to 1.62 Å", "Bader_charge_e": -1.63}]}], "structure_in_r²SCAN": {"shape": "One Ge lies on a 4-fold site of Si, with 4 O at 1.72 to 1.80 Å. One P lies on a 4-fold site of Si, with 4 O at 1.53 to 1.54 Å. Those two atoms are 3.13 Å apart.", "largest_force_eV_per_Å": 0.02, "triplet_above_the_closed_shell_at_this_structure_and_k_point_eV": 6.36, "nearest_and_most_shifted_atoms": {"columns": "atom, x, y and z (Å from the defect's middle), Bader charge (e), and initial-state shift (eV; Ge 2p, O 1s, P 2p and Si 2p) from its own site in the perfect crystal, or for one of the defect's own atoms from its reference", "rows": ["Ge1 -1.271 0.128 -0.908 +2.59 +1.30", "P2 1.271 -0.128 0.908 +3.85 -0.11", "O3 0.747 -1.435 1.507 -1.59 +2.39", "O4 2.657 -0.399 0.312 -1.59 +2.36", "O5 0.369 0.391 -0.219 -1.46 +2.45", "O6 1.342 0.925 2.025 -1.59 +2.38", "O7 -1.188 -1.035 -2.172 -1.44 +1.18", "O8 -1.758 1.659 -1.521 -1.44 +1.20", "O9 -2.196 -0.447 0.430 -1.44 +1.23", "Si10 3.700 0.111 -0.906 +3.26 +1.29", "Si11 2.290 2.125 2.703 +3.26 +1.27", "Si12 -0.227 -2.121 2.695 +3.26 +1.31", "Si13 -3.713 -0.160 0.956 +3.25 +0.69", "Si14 -2.730 2.152 -2.741 +3.25 +0.67", "Si15 -0.203 -2.194 -2.741 +3.26 +0.71", "O16 -4.635 0.327 -0.281 -1.63 +0.68"]}, "references": {"Ge_Si(0)": "One Ge lies on a 4-fold site of Si, with 4 O at 1.73 to 1.74 Å.", "P_Si(+1)": "One P lies on a 4-fold site of Si, with 4 O at 1.53 Å."}, "primitive_cell_Å": ["4.9192 0.0000 0.0000", "-2.4596 4.2602 0.0000", "0.0000 0.0000 5.4160"], "supercell_matrix": [[-2, 1, 0], [-2, -3, 0], [2, 1, 2]], "nearest_image_Å": 13}, "run_times": ["r²SCAN relaxation in VASP, with core levels and a triplet's single point, 3 runs (144 atoms): 941 to 1,355 s each on 16 vCPUs (AMD EPYC).", "r²SCAN relaxation of the perfect cell in VASP, with core levels (144 atoms): 308 s on 16 vCPUs (AMD EPYC).", "r²SCAN single point in VASP, and its Bader charges in critic2, 4 runs (144 atoms): 305 to 444 s each on 16 vCPUs (AMD EPYC).", "r²SCAN single points without a core hole and with each, in VASP, from a semilocal warm-up, 4 runs (144 atoms): 367 to 744 s each on 16 vCPUs (AMD EPYC).", "HSE06 single point without a core hole, in VASP, from a semilocal warm-up, 4 runs (144 atoms): 564 to 655 s each on 16 vCPUs (AMD EPYC, Intel Xeon).", "HSE06 single point with a core hole, in VASP, from a semilocal warm-up, 6 runs (144 atoms): 598 to 984 s each on 16 vCPUs (AMD EPYC).", "PBEsol single points without a core hole and with each, in VASP, from a semilocal warm-up, 4 runs (144 atoms): 124 to 390 s each on 16 vCPUs (AMD EPYC, Intel Xeon).", "PBEsol single point without a core hole, in VASP, from a semilocal warm-up (144 atoms): 79 s on 16 vCPUs (Intel Xeon)."]}